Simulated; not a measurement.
{"formula": "PtRhO4", "space_group": "I4_1md", "property": "Bader charges", "method": {"name": "r²SCAN, with Bader's analysis of the density", "program": "our DFT code", "known_error": "In our tests on over 100 crystals, our DFT code's and VASP's mean charges of an element differed by 0.01 e in the median, and by about 0.3 e at most, in perchlorates, where our DFT code's match a calculation with all the electrons."}, "notes": ["A Bader charge is not an oxidation state: in a salt it's usually smaller, and in an alloy it also counts how the atoms share the space.", "Our own script averages the atoms' charges, and gives any maximum of the density on a bond between two like atoms of a non-metal or metalloid to those atoms.", "Electrons between the atoms, as in an electride, count as an atom's unless the density has a maximum there.", "The values leave out spin–orbit coupling.", "The remaining notes are on the crystal's structure and ground state.", "Without a U, r²SCAN can turn an insulating oxide or halide with moments into a metal.", "The magnetic orders were compared without spin–orbit coupling, which is strong on Rh, and can change which is lowest.", "r²SCAN can give a metal moments that are too large, or that the real one lacks, and can choose the wrong order."], "caution": "The crystal's structure or ground state is in some doubt; see the notes after the results.", "structure": {"cell": {"a": 6.384, "c": 6.258}, "sites": [["Pt", "4a", 0, 0, 0], ["Rh", "4a", 0, 0, 0.4955], ["O", "8b", 0, 0.3062, 0.4987], ["O", "8b", 0, 0.3089, 0.9974]], "relaxed_in": "r²SCAN", "starting_structure": "a calculated one from the Alexandria database"}, "values": {"mean_charges_e": {"Pt": 1.79, "Rh": 1.68, "O": -0.87}, "mean_basin_volumes_Å3": {"Pt": 12.1, "Rh": 10.9, "O": 10.2}}, "ground_state": {"method": "r²SCAN", "program": "our DFT code", "energy_above_hull_meV_per_atom": 11, "magnetic_order": "ferromagnetic", "kind_of_order_is_decided_in_this_method": false}, "notes_on_the_results": {"notes": ["The remaining notes are on the crystal's structure and ground state.", "The magnetic order is undecided, since the lowest states are too close to rank with confidence."]}, "run_times": {"this_property": ["Our DFT code, r²SCAN single point with Bader charges (12 atoms, 768 k-points, spin-polarised): 26 s on 16 vCPUs (AMD EPYC)."]}}